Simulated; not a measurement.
{"formula": "NiRh2Pt5", "space_group": "Fmmm", "property": "magnetic moments under pressure", "method": {"name": "r²SCAN, from cells of slightly less and more volume with the shape and atoms relaxed, at 0 K", "program": "dft", "known_error": "In our tests of r²SCAN on three strongly magnetic metals, the net moment's fall with pressure was within 12% of the measured one in two of them, but three times too small in YFe₂, and in 29 crystals whose d ln m/d ln V was 1 or more, another meta-GGA found no magnetic order in half, and typically differed by a factor of two in the rest."}, "notes": ["The values leave out spin–orbit coupling.", "The remaining notes are on the crystal's structure and ground state.", "The magnetic orders were compared without spin–orbit coupling, which is strong on Rh, and can change which is lowest.", "r²SCAN can give a metal moments that are too large, or that the real one lacks, and can choose the wrong order."], "values": {"log_moment_slope_with_log_volume": 2.42, "hydrostatic_bulk_modulus_GPa": 241}, "structure": {"cell": {"a": 5.457, "b": 7.785, "c": 10.944}, "sites": [["Ni", "4a", 0, 0, 0], ["Rh", "8i", 0, 0, 0.2494], ["Pt", "4b", 0, 0, 0.5], ["Pt", "16j", 0.25, 0.25, 0.1248]], "relaxed_in": "r²SCAN", "starting_structure": "a calculated one from the Alexandria database"}, "ground_state": {"method": "r²SCAN", "program": "dft", "energy_above_hull_meV_per_atom": 16, "magnetic_order": "ferromagnetic"}, "notes_on_the_results": {"notes": ["With 2% less and more volume (steps of 0.02 in ln V), and the shape and atoms relaxed, in the same magnetic order, the pressure changes by +5.05 and −4.58 GPa, which is a bulk modulus of 241 GPa. Each 1% of volume changes a by 0.33%, b by 0.35% and c by 0.32%.", "The integral of the spin density's size, which is 0.70 μB per atom, changes by −5.23% when squeezed and by +4.46% when stretched, so d ln m/d ln V is 2.42. The net moment changes by −0.260 and +0.219 μB per formula unit."]}, "run_times": {"this_property": ["r²SCAN relaxation in a fixed cell, 8 runs (8 atoms, 972 k-points, spin-polarised): from 13 s to 61 s (both of those: 1 step) on 16 vCPUs, summing to 5.2 min."]}}